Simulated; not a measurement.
{"material": "amorphous SiO₂/largely crystalline HfO₂ with an oxide layer of 50% Hg and 50% Ta", "family": "dipole layers between amorphous silica and largely crystalline hafnia", "design": {"dopant": "Hg", "codopant": "Ta", "share": 50}, "added_cations_1e14_per_cm2": {"Hg": 3.63, "Ta": 3.63}, "method": "Learned potentials made this structure. NEP89 quenched the two films, and PET-MAD relaxed them, and then, with every mass set to 25 u, melted the middle of the stack at 5000 K, held it at 3200 K for 4.5 ps, cooled it to 1400 K in 9 ps and then to 100 K, and relaxed it. r²SCAN at 500 eV (PAW, Γ point, dipole correction) then relaxed it for up to 12 steps, towards 0.12 eV/Å. Atoms tagged 0 stayed where the potentials put them, and those tagged 2 moved as one body. The undoped stacks' and crystalline oxides' values were calculated beforehand in the DFT code, with the same PAW files. A threshold shift is the vacuum step of a blank, which is the same stack with a layer of HfO₂, less this stack's.", "check_against_measurements": "This method missed its check: for six elements, differences between mean shifts were 0.32 V off, where 0.25 was allowed and predicting no change gives 0.44. That supports a large change's direction, and not its size. The other quantities are unchecked. No measured shift was compared for Hg.", "limits": "There is no silicon channel, gate metal or fixed charge, and the layer was put at the interface by hand. The potentials have no explicit long-range electrostatics. PET-MAD's energies favour large dipoles more than r²SCAN's do, so it probably exaggerates differences between layers. The slab's free faces can set its gap. The melt's height is fixed by an assumed volume for each oxide, which the added thickness mostly repeats.", "note": "This is one small glass. Its step scatters from glass to glass by 0.6 to 1.2 V, depending on the layer, so only the mean of many is a prediction. A state's shares are as the DFT code divides it among the atoms, and another division would give other shares.", "zero_of_the_shifts": "The blank only adds HfO₂ to HfO₂, which should shift nothing, yet its vacuum step lies 0.26 ± 0.05 V from that of the stack with no layer, for an unknown cause. So the zero of these shifts is unsure by about that much, and those from the blank were mostly more negative than the measured ones.", "left_out_of_the_mean_because": "the gap was under 0.2 eV", "r2SCAN": {"vacuum_step_hafnia_less_silica_eV": 0.292, "slab_gap_eV": 0.043, "highest_filled_state_shares": {"O": 0.92, "Si": 0.0, "Hf": 0.04, "Hg": 0.03, "Ta": 0.0}, "lowest_empty_state_shares": {"O": 0.51, "Si": 0.02, "Hf": 0.02, "Hg": 0.45, "Ta": 0.01}, "threshold_shift_V": -2.068, "largest_force_left_eV_per_angstrom": 0.778, "dopants": {"Hg": {"effective_coordination_number": 2.64, "oxygen_bond_angstrom": 2.114, "share_of_its_oxygens_on_Si": 0.7, "share_of_its_oxygens_on_Hf": 0.5}, "Ta": {"effective_coordination_number": 4.75, "oxygen_bond_angstrom": 1.914, "share_of_its_oxygens_on_Si": 0.25, "share_of_its_oxygens_on_Hf": 0.56}}, "Si_O_Si_bridges": 41, "oxygens_on_one_Si": 14, "O_O_bonds": 0}, "structure_from_the_learned_potentials": {"cell_angstrom": [10.5, 10.5, 30.0], "elements": "O O Si O Si Si Si O O O O Si O O O O O O O Si O Si O Si O Si Si O O Si O Si O O O O O Si O O Si O Si Si O O Si O O O O Si Si O O O Si O Si O O O O O O O O Si O Si Si O O O O O Hf O O Hf Hf Hf O O Hf O O O O O Hf O O Hf Hf Hf Hf O O O O O Hf O Hf O O O Hf O O O O O O O Hf Hf Hf Hf Hf O Hf Hf O O O O O O Hf O O Hf O O O Hf O O Hf O O O Hg O O O Ta O O O O Hg O Ta O Hg O O Ta O Ta O Hg O", "tags": "1010111001001001011010101001001001000011101110100000010011100111011000101121211111112112222112121211112112212112222211111121211111112111122111111111111111111111111111", "positions_angstrom": [[3.419, 1.518, 10.202], [4.858, 1.587, 7.76], [5.133, 7.039, 9.683], [4.294, 5.002, 6.838], [8.109, 1.056, 10.997], [2.214, 1.199, 11.319], [7.607, 0.238, 13.697], [9.667, 4.363, 6.243], [8.791, 8.791, 8.386], [1.384, 0.009, 10.639], [9.619, 6.216, 7.906], [8.195, 3.984, 6.863], [4.483, 6.325, 10.923], [8.882, 0.385, 5.291], [7.023, 5.058, 6.507], [8.123, 2.648, 10.837], [2.601, 3.229, 6.027], [1.855, 6.95, 12.233], [5.995, 3.571, 9.722], [2.325, 1.642, 6.128], [2.791, 4.335, 12.224], [7.65, 1.052, 6.137], [7.679, 4.72, 14.692], [9.894, 7.629, 8.642], [6.965, 9.426, 12.882], [5.708, 5.776, 7.095], [1.197, 8.036, 6.367], [0.208, 4.783, 11.242], [0.794, 8.129, 7.964], [0.125, 5.529, 6.812], [6.075, 8.29, 10.307], [8.999, 10.402, 8.392], [2.305, 1.253, 7.731], [5.674, 4.017, 18.34], [0.942, 1.291, 5.385], [7.701, 0.554, 7.689], [5.988, 5.991, 8.683], [3.509, 1.893, 8.637], [6.64, 0.336, 10.795], [9.109, 6.441, 12.551], [2.294, 7.511, 13.692], [0.524, 9.231, 5.514], [6.057, 9.457, 11.476], [3.63, 10.013, 13.247], [0.669, 4.123, 13.771], [8.339, 3.732, 8.46], [1.242, 3.946, 12.207], [3.242, 3.494, 8.647], [4.696, 9.592, 7.203], [5.389, 7.23, 6.434], [7.774, 2.646, 6.084], [4.857, 0.524, 6.502], [4.173, 8.086, 7.111], [8.141, 5.213, 10.54], [3.883, 7.493, 8.605], [3.593, 0.827, 5.518], [7.556, 3.833, 9.88], [7.971, 5.076, 18.087], [9.519, 5.857, 11.097], [1.544, 5.079, 7.472], [6.196, 0.616, 5.604], [8.138, 2.505, 16.336], [3.868, 7.238, 14.067], [9.975, 7.186, 10.21], [0.556, 6.672, 5.746], [9.118, 0.403, 9.912], [1.186, 2.418, 11.615], [10.387, 0.167, 5.871], [2.803, 8.039, 6.25], [2.924, 4.26, 7.242], [8.972, 1.145, 16.316], [10.269, 0.291, 7.482], [5.133, 2.707, 21.193], [8.478, 0.984, 21.922], [6.094, 4.478, 22.885], [5.752, 5.925, 16.475], [1.819, 6.225, 23.862], [5.077, 6.228, 20.995], [5.368, 3.086, 15.897], [1.367, 3.546, 18.874], [5.201, 7.991, 15.539], [4.55, 2.474, 19.16], [3.646, 8.055, 16.653], [7.49, 6.016, 20.308], [9.504, 0.976, 23.64], [7.642, 2.748, 20.266], [3.488, 0.973, 20.098], [6.092, 0.978, 22.892], [8.29, 2.726, 23.986], [3.149, 7.976, 23.823], [6.982, 6.23, 22.267], [8.923, 8.109, 14.889], [0.858, 4.063, 16.951], [1.819, 9.722, 23.865], [4.007, 7.95, 21.918], [6.983, 2.727, 22.267], [1.942, 10.193, 20.011], [8.288, 6.22, 23.982], [0.925, 6.889, 17.418], [6.207, 9.622, 16.328], [3.241, 3.082, 17.723], [2.894, 8.243, 20.093], [9.506, 4.476, 23.627], [5.493, 1.044, 17.953], [7.135, 4.153, 16.545], [3.145, 0.974, 23.813], [0.068, 2.718, 22.923], [1.978, 9.489, 18.113], [6.982, 9.728, 22.27], [8.572, 4.458, 21.883], [2.75, 6.195, 22.047], [8.288, 9.722, 23.993], [0.067, 6.224, 22.926], [0.066, 9.722, 22.935], [6.092, 7.978, 22.894], [0.779, 4.471, 24.699], [3.864, 4.453, 21.891], [4.132, 0.975, 22.086], [5.148, 0.946, 15.979], [8.928, 4.476, 19.834], [4.14, 4.58, 16.779], [8.636, 0.474, 17.792], [9.504, 7.976, 23.635], [7.12, 9.462, 18.192], [3.147, 4.478, 23.811], [5.961, 7.913, 18.506], [5.029, 9.695, 21.505], [2.562, 9.836, 21.992], [4.567, 9.876, 14.548], [10.013, 2.724, 19.347], [5.988, 6.024, 18.988], [3.825, 5.884, 18.341], [0.779, 0.976, 24.709], [8.926, 1.073, 19.906], [0.308, 5.06, 19.62], [1.492, 1.376, 18.485], [9.647, 5.928, 15.695], [1.818, 2.723, 23.86], [0.778, 7.97, 24.707], [8.377, 8.043, 21.975], [2.648, 7.489, 18.222], [3.119, 0.884, 16.044], [3.088, 3.893, 20.03], [2.749, 2.679, 22.133], [5.946, 3.236, 13.356], [0.054, 1.444, 16.155], [2.839, 5.003, 15.364], [8.492, 0.192, 15.062], [0.95, 5.062, 15.405], [6.547, 7.126, 14.161], [8.724, 8.283, 17.665], [2.281, 9.157, 13.581], [8.573, 0.853, 12.539], [4.965, 5.618, 13.076], [1.218, 6.983, 14.778], [8.286, 6.468, 14.222], [0.046, 0.015, 20.28], [4.36, 3.945, 10.902], [0.504, 9.419, 16.121], [3.041, 0.944, 12.726], [10.054, 7.86, 16.449], [7.378, 10.12, 20.063], [1.524, 0.433, 16.869], [4.5, 9.499, 11.951], [1.624, 8.592, 11.095], [6.365, 1.226, 14.134]]}, "structure_after_r2SCAN": {"cell_angstrom": [10.5, 10.5, 30.0], "elements": "O O Si O Si Si Si O O O O Si O O O O O O O Si O Si O Si O Si Si O O Si O Si O O O O O Si O O Si O Si Si O O Si O O O O Si Si O O O Si O Si O O O O O O O O Si O Si Si O O O O O Hf O O Hf Hf Hf O O Hf O O O O O Hf O O Hf Hf Hf Hf O O O O O Hf O Hf O O O Hf O O O O O O O Hf Hf Hf Hf Hf O Hf Hf O O O O O O Hf O O Hf O O O Hf O O Hf O O O Hg O O O Ta O O O O Hg O Ta O Hg O O Ta O Ta O Hg O", "tags": "1010111001001001011010101001001001000011101110100000010011100111011000101121211111112112222112121211112112212112222211111121211111112111122111111111111111111111111111", "positions_angstrom": [[3.466, 1.486, 10.191], [4.858, 1.587, 7.76], [5.119, 7.02, 9.63], [4.294, 5.002, 6.838], [8.131, 1.002, 11.006], [2.281, 1.089, 11.297], [7.605, 0.078, 13.665], [9.667, 4.363, 6.243], [8.791, 8.791, 8.386], [1.472, -0.102, 10.602], [9.619, 6.216, 7.906], [8.195, 3.984, 6.863], [4.433, 6.181, 10.814], [8.882, 0.385, 5.291], [7.023, 5.058, 6.507], [8.159, 2.591, 10.824], [2.601, 3.229, 6.027], [2.033, 6.821, 12.122], [6.051, 3.632, 9.818], [2.325, 1.642, 6.128], [2.904, 4.178, 12.299], [7.65, 1.052, 6.137], [7.508, 4.435, 14.48], [9.894, 7.629, 8.642], [7.04, 9.266, 12.776], [5.708, 5.776, 7.095], [1.197, 8.036, 6.367], [0.363, 4.752, 11.208], [0.794, 8.129, 7.964], [0.125, 5.529, 6.812], [6.07, 8.221, 10.275], [8.999, 10.402, 8.392], [2.305, 1.253, 7.731], [5.652, 3.753, 18.208], [0.942, 1.291, 5.385], [7.701, 0.554, 7.689], [5.988, 5.991, 8.683], [3.509, 1.893, 8.637], [6.646, 0.3, 10.764], [9.234, 6.339, 12.566], [2.333, 7.328, 13.648], [0.524, 9.231, 5.514], [6.094, 9.409, 11.433], [3.669, 9.856, 13.254], [0.68, 3.949, 13.708], [8.339, 3.732, 8.46], [1.322, 3.83, 12.191], [3.242, 3.494, 8.647], [4.696, 9.592, 7.203], [5.389, 7.23, 6.434], [7.774, 2.646, 6.084], [4.857, 0.524, 6.502], [4.173, 8.086, 7.111], [8.26, 5.165, 10.566], [3.883, 7.493, 8.605], [3.593, 0.827, 5.518], [7.634, 3.811, 9.916], [7.989, 4.734, 17.996], [9.651, 5.806, 11.095], [1.544, 5.079, 7.472], [6.196, 0.616, 5.604], [8.085, 2.254, 16.228], [3.846, 7.062, 14.193], [10.011, 7.158, 10.206], [0.556, 6.672, 5.746], [9.144, 0.369, 9.916], [1.262, 2.323, 11.563], [10.387, 0.167, 5.871], [2.803, 8.039, 6.25], [2.924, 4.26, 7.242], [8.939, 0.904, 16.263], [10.269, 0.291, 7.482], [5.131, 2.405, 21.128], [8.449, 0.678, 21.852], [6.093, 4.163, 22.814], [5.712, 5.643, 16.366], [1.818, 5.909, 23.791], [5.079, 5.934, 20.899], [5.262, 2.876, 15.725], [1.337, 3.245, 18.801], [5.19, 7.719, 15.727], [4.516, 2.191, 19.129], [3.607, 7.876, 16.744], [7.489, 5.705, 20.22], [9.503, 0.66, 23.568], [7.624, 2.443, 20.185], [3.514, 0.65, 20.016], [6.091, 0.662, 22.821], [8.289, 2.41, 23.915], [3.148, 7.661, 23.752], [6.981, 5.915, 22.196], [8.767, 7.812, 14.939], [0.847, 3.75, 16.834], [1.818, 9.406, 23.794], [3.989, 7.651, 21.861], [6.982, 2.411, 22.196], [1.92, 9.907, 19.953], [8.287, 5.905, 23.911], [0.958, 6.43, 17.126], [6.21, 9.403, 16.354], [3.208, 2.851, 17.673], [2.887, 7.944, 20.02], [9.505, 4.161, 23.556], [5.442, 0.914, 17.852], [7.088, 3.903, 16.489], [3.144, 0.658, 23.742], [0.066, 2.402, 22.852], [1.748, 9.117, 18.067], [6.981, 9.412, 22.199], [8.564, 4.15, 21.806], [2.766, 5.883, 21.98], [8.287, 9.406, 23.922], [0.066, 5.908, 22.855], [0.065, 9.406, 22.864], [6.091, 7.662, 22.823], [0.778, 4.156, 24.628], [3.882, 4.146, 21.864], [4.135, 0.646, 22.021], [5.113, 0.684, 15.928], [8.924, 4.171, 19.764], [4.065, 4.339, 16.73], [8.617, 0.218, 17.722], [9.503, 7.661, 23.564], [7.267, 9.091, 18.117], [3.146, 4.162, 23.74], [6.076, 7.516, 18.221], [5.046, 9.376, 21.414], [2.576, 9.524, 21.92], [4.596, 9.629, 14.541], [9.987, 2.433, 19.214], [5.952, 5.707, 18.956], [3.791, 5.63, 18.276], [0.778, 0.661, 24.638], [8.918, 0.794, 19.845], [0.308, 4.766, 19.536], [1.532, 1.066, 18.458], [9.546, 5.582, 15.568], [1.817, 2.408, 23.789], [0.777, 7.655, 24.636], [8.37, 7.714, 21.89], [2.524, 7.166, 18.194], [3.079, 0.603, 16.012], [3.056, 3.601, 19.984], [2.752, 2.363, 22.056], [5.9, 3.205, 13.494], [0.028, 1.174, 16.145], [2.817, 4.818, 15.278], [8.485, -0.063, 15.012], [0.962, 4.868, 15.374], [6.51, 6.933, 14.12], [8.918, 7.998, 17.73], [2.319, 8.98, 13.506], [8.565, 0.782, 12.542], [5.23, 6.234, 12.682], [1.106, 6.795, 14.579], [8.282, 6.192, 14.162], [0.059, -0.195, 20.273], [4.478, 3.847, 11.065], [0.482, 9.149, 15.994], [3.09, 0.79, 12.704], [10.073, 7.592, 16.349], [7.416, 9.768, 19.967], [1.484, 0.139, 16.835], [4.545, 9.372, 11.932], [1.757, 8.482, 11.031], [6.328, 1.001, 14.101]]}, "run_times": ["melt and quench of 2 cells with the learned potential PET-MAD, 64 runs (166 atoms): 2,967 to 5,848 s each on 4 vCPUs (AMD EPYC, Intel Xeon).", "r²SCAN relaxation, 120 runs (166 atoms): 178 to 1,209 s each on 16 vCPUs (AMD EPYC, Intel Xeon).", "HSE06 single point, 3 runs (166 atoms): 631 to 930 s each on 16 vCPUs (AMD EPYC, Intel Xeon)."]}